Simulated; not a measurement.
{"formula": "PbC12N4H10Cl2", "space_group": "P-1", "property": "band gap", "method": {"name": "HSE06, without phonons or spin–orbit coupling, but for the values that name the coupling", "program": "dft", "known_error": "In our tests on 150 semiconductors to which it gave 1 to 4 eV, HSE06 missed the measured gap by 0.3 eV on average, and was up to about 1 eV too narrow in ionic ones."}, "notes": ["HSE06's band edges were sought on its k-mesh, at points where the ground state's bands lie at or near their edges, and where its own levels pointed to a narrower gap. So a place that symmetry doesn't fix is usually taken from those bands, and is only rough.", "The change that spin–orbit coupling makes to the gap is from HSE06 made self-consistent with it.", "In our tests on five halides of Tl or Pb, HSE06's gap with the coupling was 0.4 to 1.0 eV narrower than the measured one.", "Coordinates of k are in the reciprocal axes of the conventional cell."], "values": {"band_gap_eV": 2.81, "gap_type": "indirect", "valence_top_at": "near k = (0.15, 0.27, −0.23)", "conduction_bottom_at": "zone-boundary point k = (0, 0.5, −0.5)", "least_direct_gap_eV": 2.85, "least_direct_gap_at": "zone-boundary point k = (0, 0.5, −0.5)", "band_gap_with_spin_orbit_eV": 2.78, "least_direct_gap_with_spin_orbit_eV": 2.82}, "structure": {"cell": {"a": 4.014, "b": 8.847, "c": 10.913, "alpha": 110.56, "beta": 94.69, "gamma": 90.06}, "sites": [["Pb", "1a", 0, 0, 0], ["C", "2i", 0.0352, 0.4098, 0.803], ["C", "2i", 0.0889, 0.3062, 0.8722], ["C", "2i", 0.1731, 0.6421, 0.3138], ["C", "2i", 0.243, 0.5303, 0.383], ["C", "2i", 0.2426, 0.8948, 0.2823], ["C", "2i", 0.312, 0.7992, 0.3574], ["N", "2i", 0.0476, 0.8429, 0.1688], ["N", "2i", 0.4836, 0.5612, 0.4743], ["H", "2i", 0.0927, 0.4183, 0.3524], ["H", "2i", 0.1519, 0.5298, 0.8387], ["H", "2i", 0.2478, 0.3424, 0.964], ["H", "2i", 0.3485, 0.0167, 0.3112], ["H", "2i", 0.475, 0.8431, 0.4476], ["Cl", "2i", 0.4677, 0.7859, 0.8453]], "relaxed_in": "r²SCAN+rVV10", "starting_structure": "a measured one from the Crystallography Open Database"}, "ground_state": {"method": "r²SCAN+rVV10", "program": "dft", "energy_above_hull_meV_per_atom": 258, "band_gap_eV": 2.01, "band_gap_with_spin_orbit_eV": 1.98, "magnetic_order": "none"}, "run_times": {"this_property": ["HSE06 single point with band energies, 2 runs (29 atoms): 20 s (16 k-points, bands at 1 k-point) and 36 s (30 k-points, bands at 7 k-points) on 16 vCPUs (AMD EPYC).", "HSE06+SOC single point with band energies (29 atoms, 16 k-points, bands at 1 k-point): 2.3 min on 16 vCPUs (AMD EPYC).", "Together these used 51 vCPU-minutes."]}}